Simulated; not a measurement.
{"formula": "Pd2Au3", "space_group": "Cmcm", "property": "Mössbauer parameters", "of": {"nucleus": "197Au"}, "method": {"name": "r²SCAN", "program": "dft", "known_error": "Those of linear gold(I) were 11 to 38% too small, and those of square-planar gold(III) up to 1.9 mm/s off, most of all where the measured one is near zero."}, "notes": ["Spin–orbit coupling is left out, which can move the gradients at and beside Au. In our tests it moved some heavy elements' by next to nothing, and Bi's in Bi₂Se₃ by over half.", "Where the asymmetry is near 1, the signs and Vzz's axis say little."], "caution": "Some of these results are doubtful; see the notes after them.", "structure": {"cell": {"a": 14.238, "b": 4.873, "c": 4.753}, "sites": [["Pd", "8g", 0.0997, 0.1763, 0.25], ["Au", "4c", 0, 0.6796, 0.25], ["Au", "8g", 0.1984, 0.6794, 0.25]], "relaxed_in": "r²SCAN", "starting_structure": "a calculated one, made by putting other elements into a structure from the Materials Project or the Crystallography Open Database and relaxing it with the learned potential PET-OMat"}, "values": {"sites": {"Au1": {"isomer_shift_mm_per_s": null, "quadrupole_splitting_mm_per_s": -0.22, "Vzz_1e21_V_per_m2": -1.97, "asymmetry": 0.69, "Vzz_axis": "along a (towards a neighbouring Au)"}, "Au2": {"isomer_shift_mm_per_s": null, "quadrupole_splitting_mm_per_s": 0.22, "Vzz_1e21_V_per_m2": 1.83, "asymmetry": 0.9, "Vzz_axis": "along c"}}}, "ground_state": {"method": "r²SCAN", "program": "dft", "energy_above_hull_meV_per_atom": 12, "magnetic_order": "none"}, "notes_on_the_results": {"notes": ["The parameters are for atoms at rest. Velocities are for the γ ray of 77.3 keV. The splitting has the sign of eQVzz, for the ground level's tabulated quadrupole moment Q of +547 mb (Stone, IAEA, INDC(NDS)-0833, 2021). A site's number counts its element's sites in the structure's order.", "At Au1 the isomer shift comes out as +0.37 mm/s.", "At Au2 the isomer shift comes out as −0.12 mm/s.", "At Au2, a coarser mesh of k-points changes the quadrupole splitting by 0.01 mm/s.", "By Löwdin's projections in the DFT code, Au1's d orbitals hold 9.75 electrons, and dxy + dx²−y² − (dxz + dyz)/2 − dz² is +0.02, with z along the axis of Vzz; Au2's d orbitals hold 9.76 electrons, and dxy + dx²−y² − (dxz + dyz)/2 − dz² is −0.01, with z along the axis of Vzz. These counts move charge from anions to cations, so they compare only between sites with like neighbours, and to about 0.03 electron. A positive imbalance makes Vzz more positive, but uneven p orbitals, which aren't counted, often outweigh it.", "The isomer shift is against a source in Pt, from the density at the nucleus by a straight line that is fitted to the measured shifts of 12 sites. It misses those by nearly a fifth of their range, so the shift isn't given as a value."]}, "run_times": {"this_property": ["r²SCAN single point with electric field gradients (10 atoms, 2,304 k-points): 31 s on 16 vCPUs (Intel Xeon).", "r²SCAN single point with electric field gradients on a coarser k-mesh as a check (10 atoms, 1,200 k-points): 91 s on 4 vCPUs (Intel Xeon).", "r²SCAN single point (10 atoms, 540 k-points): 50 s on 4 vCPUs (AMD EPYC).", "Together these used 18 vCPU-minutes."]}}